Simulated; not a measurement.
{"step": "cyclo[C(CH2CH3)(O)CCCHCHCH]* → CH3CH2C(O)CCCHCHCH*", "face": "Mo(321)", "about": "Part of a network of reactions for the thermal atomic layer deposition of Mo on itself. The slab was cut from the crystal at rev-vdW-DF2's lattice (a = 3.149 Å), and is 8.2 Å thick, with its lowest 45% of atoms held. It has narrow (110) terraces, between close-packed steps. In rev-vdW-DF2's tests of this slab with Cl, CO and an adatom, a finer k-mesh than the energies' moved an energy of adsorption by up to 0.02 eV (0.9%), a wider cell (where the site was the same) by 0.010 eV (0.5%), and more held layers by 0.007 eV (0.4%), where the percentages are of those energies' mean size.", "method": "Plane-wave PAW DFT in our DFT code. rev-vdW-DF2 made the structures and vibrations, from starts that learned potentials proposed, and r²SCAN+rVV10, optB88-vdW and RPBE are single points on those structures. optB88-vdW is close kin to rev-vdW-DF2, so their agreement shows little, and RPBE has no dispersion, so it binds large fragments too weakly. A star marks what is adsorbed. Each fragment is alone in its cell on a clean face, where a film that grows is crowded and rough. Energies are electronic, with no zero-point energy unless they say so. The slab is Mo66, with its lowest 30 atoms held, in a cell of 1.11 nm² by 27.5 Å, with a dipole correction. Its k-mesh is 2×2 shifted for structures and 3×3 for energies, which are extrapolated from a Gaussian smearing of 0.2 eV. Each energy had a search for lower electronic states. rev-vdW-DF2's also tested for a magnet, and the other methods have spin only where it found one. Wavenumbers are with the slab held still, so by the reduced mass the stretch of a bond to one of its atoms is too low, by up to about half where that atom is much the lighter. Reactants and products are each at their lowest found, and apart, from runs that aren't among those timed here. Atoms count as bonded within 1.22 times the sum of their covalent radii plus 0.1 Å, and hollows of different stacking aren't told apart.", "search": "The learned potential PET-MAD began 18 scans and 40 guesses with the bonds half made, and refined the lowest, which it also tried at 24 other places. Another learned potential climbed from 32 copies of the lowest tops. DFT tried 3 of the lowest paths, and a lower one may exist. Moves between sites and conformers are taken to be faster than the step. One calculator jumped between all these structures, which is the likely cause of any warning on its trajectory's energy.", "known_errors": ["Against 15 barriers of small molecules on Ru, Rh, Ir and NiAl, derived from measurements (three are those of functionals that match molecular beams, one of them RPBE), the mean absolute error was 0.41 eV (46% of the mean size) in rev-vdW-DF2, 0.50 (55%) in r²SCAN+rVV10, 0.35 (39%) in optB88-vdW and 0.16 (18%) in RPBE. On average rev-vdW-DF2 put the 7 from the gas 0.56 eV (77%) too low, the 5 splittings on the surface 0.29 eV (31%) too low and the 3 recombinations 0.28 eV (22%) too high. In rev-vdW-DF2, 29 differences between them of over 0.2 eV (0.87 on average) were 58% off, and 86% had the right sign. So rev-vdW-DF2 missed our pass mark (0.2 eV and 25%, with differences under 50% off and 85% right in sign). RPBE met it. Trends between faces are barely tested. No measured case had a halogen, a precursor or a large ligand, or was on Mo or a silicide.", "A random 162 steps were searched again on PET-MAD alone, about three times as hard and from another seed. In rev-vdW-DF2 its top was over 0.1 eV lower (about 14% of a typical barrier) in 24, and that much higher in 11. Only 10 of the lower ones were converged saddles that lead to the products, and those were at most 0.5 eV lower.", "As a test of the program alone, VASP made r²SCAN+rVV10 single points on the same structures for 1099 steps of smaller fragments without spin. Its barriers differed from our DFT code's by a mean 0.004 eV (0.6% of their mean size), and by at most 0.03."], "outcome": "The top is a saddle that was converged on DFT's forces, with a negative curvature along its mode. DFT relaxations from its two sides gave the structures before and after it. Those could stop at 0.05 eV/Å, so either may be a shelf and no true minimum.", "top_above_the_reactants_eV": {"rev-vdW-DF2": 0.4, "r²SCAN+rVV10": 0.45, "optB88-vdW": 0.41, "RPBE": 0.33, "range": "0.12 eV, 30% of their mean size (0.05 eV without RPBE)"}, "reaction_energy_eV": {"rev-vdW-DF2": -0.29, "r²SCAN+rVV10": -0.31, "optB88-vdW": -0.21, "RPBE": -0.34, "range": "0.13 eV, 45% of their mean size (0.10 eV without RPBE)", "signs": "agree"}, "rates": {"about": "By transition-state theory, at kT/h over the highest in free energy of the top and the two sides, with no tunnelling, diffusion or count of equivalent paths. Where two fragments meet, a constant is per site, and is to be multiplied by both coverages. The adsorbate's atoms vibrate harmonically on a rigid slab, with imaginary modes and those under 50 cm⁻¹ raised to that, which understates the entropy of what is loosely bound.", "°C": [200, 300, 400], "forward": {"rev-vdW-DF2_zero_point_change_to_the_top_eV": -0.05, "rev-vdW-DF2_prefactor_over_the_top_at_300_°C_per_s": "9.7e+12", "log10_rate_constant_per_s": {"rev-vdW-DF2": [9.2, 9.9, 10.4], "r²SCAN+rVV10": [8.7, 9.5, 10.0], "optB88-vdW": [9.1, 9.8, 10.3], "RPBE": [9.9, 10.5, 10.9], "range": [1.2, 1.0, 0.9], "range_without_RPBE": [0.5, 0.4, 0.4]}}, "backward": {"rev-vdW-DF2_zero_point_change_to_the_top_eV": 0.05, "rev-vdW-DF2_prefactor_over_the_top_at_300_°C_per_s": "1.9e+12", "log10_rate_constant_per_s": {"rev-vdW-DF2": [4.4, 5.8, 6.8], "r²SCAN+rVV10": [3.8, 5.2, 6.3], "optB88-vdW": [5.2, 6.4, 7.3], "RPBE": [4.7, 6.0, 6.9], "range": [1.4, 1.2, 1.0], "range_without_RPBE": [1.4, 1.2, 1.0]}}}, "in_rev-vdW-DF2": {"apart": {"cyclo[C(CH2CH3)(O)CCCHCHCH]*": "C to 1 Mo (×2); O to 2 Mo; C to 4 Mo; C to 3 Mo; C to 2 Mo", "CH3CH2C(O)CCCHCHCH*": "C to 3 Mo (×2); H to 1 Mo; C to 2 Mo; C to 1 Mo (×2); C to 4 Mo; O to 2 Mo"}, "along_the_path": {"before": {"eV_against_the_top_on_the_structures_mesh": -0.39, "parting_C8–C16_Å": 1.57, "bonded": "C to 1 Mo (×2); O to 2 Mo; C to 4 Mo; C to 3 Mo; C to 2 Mo"}, "top": {"eV_against_the_top_on_the_structures_mesh": 0.0, "parting_C8–C16_Å": 2.04, "bonded": "C to 1 Mo (×2); O to 2 Mo; C to 4 Mo; C to 3 Mo; C to 2 Mo"}, "after": {"eV_against_the_top_on_the_structures_mesh": -0.34, "parting_C8–C16_Å": 2.71, "bonded": "C to 1 Mo (×3); O to 2 Mo; C to 3 Mo (×2); C to 2 Mo"}}, "at_the_top": {"bonds_to_the_slab_Å": {"C8–Mo(s)": [2.32], "O9–Mo(s)": [2.08, 2.19], "C10–Mo(s)": [2.24, 2.28, 2.41, 2.62], "C11–Mo(s)": [2.23, 2.24, 2.32], "C14–Mo(s)": [2.28], "C16–Mo(s)": [2.18, 2.29]}, "own_bonds_Å": {"C1–C5": 1.53, "C5–C8": 1.52, "C8–O9": 1.39, "C8–C10": 1.49, "C10–C11": 1.48, "C11–C12": 1.44, "C12–C14": 1.42, "C14–C16": 1.44}, "bader_charge_e": -2.29, "bader_charges_e": {"C1": 0.02, "C5": 0.08, "C8": 0.47, "O9": -1.11, "C10": -0.54, "C11": -0.61, "C12": -0.1, "C14": -0.18, "C16": -0.45}, "work_function_eV": {"clean": 4.45, "with_it": 3.95}, "d_band_centre_of_the_bonded_atoms_when_clean_eV": -0.19, "largest_move_of_a_slab_atom_Å": 0.18, "wavenumbers_cm-1": "309i 77 106 150 161 193 196 212 268 283 346 379 408 452 474 494 544 586 608 683 739 773 797 822 850 896 956 959 988 1037 1071 1113 1139 1174 1208 1257 1289 1348 1354 1358 1415 1437 1447 2929 2954 2991 2993 2993 3008 3023 3037", "structure_Å": "C1 0.00 0.00 3.17; H2 0.31 -1.05 3.04; H3 0.33 0.34 4.16; H4 0.51 0.61 2.41; C5 -1.52 0.14 3.05; H6 -1.82 1.19 3.17; H7 -2.03 -0.45 3.83; C8 -1.99 -0.35 1.69; O9 -1.82 -1.71 1.54; C10 -1.79 0.48 0.46; C11 -2.31 1.86 0.50; C12 -3.44 2.21 1.34; H13 -3.67 3.26 1.52; C14 -4.21 1.26 2.07; H15 -4.84 1.64 2.88; C16 -4.00 -0.15 1.89; H17 -4.32 -0.81 2.71; Mo(s) -3.41 -1.26 0.11; Mo(s) -1.28 -3.08 0.06; Mo(s) -3.38 1.38 -1.41; Mo(s) -1.30 -0.50 -1.49; Mo(s) -0.39 1.92 -0.63; Mo(s) -2.32 3.84 -0.70; Mo(s) -5.31 0.63 0.17"}}, "run_times": ["a search for a fragment's poses with the learned potential PET-MAD (83 atoms): 602 s on 16 vCPUs (AMD EPYC).", "a search for a step's saddles with the learned potential PET-MAD (83 atoms): 642 s on 16 vCPUs (Intel Xeon).", "rev-vdW-DF2 search for a saddle and its ends in our DFT code, with the learned potential PET-MAD choosing the steps (83 atoms): 1,133 s on 16 vCPUs (Intel Xeon).", "rev-vdW-DF2 relaxation of a slab in our DFT code (66 atoms): 29 s on 16 vCPUs (AMD EPYC).", "rev-vdW-DF2 single point on a slab in our DFT code, with a search for lower electronic states, 3 runs (66 to 83 atoms): 27 to 553 s each on 16 vCPUs (AMD EPYC, Intel Xeon).", "r²SCAN+rVV10 single point on a slab in our DFT code, with a search for lower electronic states, 2 runs (66 to 83 atoms): 185 to 211 s each on 16 vCPUs (AMD EPYC).", "optB88-vdW single point on a slab in our DFT code, with a search for lower electronic states, 2 runs (66 to 83 atoms): 40 to 131 s each on 16 vCPUs (AMD EPYC, Intel Xeon).", "RPBE single point on a slab in our DFT code, with a search for lower electronic states, 2 runs (66 to 83 atoms): 35 to 83 s each on 16 vCPUs (AMD EPYC, Intel Xeon).", "searches for saddles and their ends with a learned potential, and not DFT (83 atoms): 29 s on one shared H100.", "rev-vdW-DF2 force constants of an adsorbate by finite differences in our DFT code, 3 runs (83 atoms): 716 to 1,164 s each on 16 vCPUs (AMD EPYC, Intel Xeon)."]}